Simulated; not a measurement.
{"formula": "CoRuRh6", "space_group": "P4/mmm", "property": "magnetocrystalline anisotropy and orbital moments", "method": {"name": "r²SCAN with spin–orbit coupling, in the projected form, by second variation, summed by tetrahedra", "program": "dft", "known_error": "On 20 ferromagnetic metals in our tests, given their measured structures and orders, it had the measured easy direction for 16 and the anisotropy constant within a factor of two for 10, but another order can reverse its sign. r²SCAN has no unique form for spins that can tilt. On 60 random magnets with small cells, in the DFT code but with smearing, older PAW data and coarser k-meshes, the spin–orbit part in its multicollinear form, which we trust less, differed from the projected form's by a median of 21%, and had the other sign for 6. In the projected form, second variation came within 10% of self-consistent runs for 56 of the 58 of those that had both."}, "notes": ["The anisotropy is for 0 K, and includes the dipolar energy. We haven't tested the orbital moments against measurements.", "An element's sites are numbered as they come in the structure.", "The remaining notes are on the crystal's structure and ground state.", "r²SCAN puts the magnetic metals Cr, Fe and Co too low in energy beside many of their compounds, so one that has been made can seem unstable, most of all where that element is among its competing phases.", "A non-collinear magnetic order, of which none was calculated, may be lower.", "r²SCAN can give a metal moments that are too large, or that the real one lacks, and can choose the wrong order."], "structure": {"cell": {"a": 5.35, "c": 3.757}, "sites": [["Co", "1a", 0, 0, 0], ["Ru", "1c", 0.5, 0.5, 0], ["Rh", "2f", 0, 0.5, 0], ["Rh", "4k", 0.2498, 0.2498, 0.5]], "relaxed_in": "r²SCAN", "starting_structure": "a calculated one from the Alexandria database"}, "values": {"anisotropy_constant_MJ_per_m3": 0.039, "anisotropy_energy_meV_per_magnetic_atom": 0.026, "easy_axis": "c", "direction_is_clear_of_the_k_point_error": false, "orbital_moments_μB": {"spins along c": {"Co": 0.074, "Rh2": 0.012}, "spins along a": {"Co": 0.089, "Rh2": 0.014}}}, "ground_state": {"method": "r²SCAN", "program": "dft", "energy_above_hull_meV_per_atom": 27, "magnetic_order": "antiferromagnetic"}, "notes_on_the_results": {"notes": ["In the calculated order, spins are parallel out to 3.76 Å, and opposed in all of the Co–Co pairs at 5.35 Å and in all at 6.54 Å. The real crystal's pattern can be another.", "Spin–orbit coupling is added to the collinear state by second variation. In r²SCAN the spin moments within atomic spheres are Co ±2.20, Rh2 ±0.17 μB.", "The easy axis comes out as c. Spins at right angles to it, along a, cost 0.026 meV per magnetic atom more, so K = 0.039 MJ/m³, to within about 0.068 from the k-points and how they are summed. K is too near its error, so which direction is easier isn't settled.", "In meV per magnetic atom, the energy along a less that along c is made of −0.090 from spin–orbit coupling in second variation with smearing, +0.091 from removing the smearing and +0.025 from the dipolar fields between the atoms (without a sample's shape). Half the change in each element's spin–orbit energy is Co −0.027, Ru +0.150, Rh −0.230. That splits what two elements cause together equally between them, and would add up to the first part if second order were exact. The shares leave out what removing the smearing adds, so they are at best a rough guide to which element causes the anisotropy.", "Orbital moments are means over a site's atoms, projected on orthogonalised (Löwdin) atomic orbitals, in second variation, and positive where parallel to the atom's spin.", "The dipolar part is summed over the spin density of the run without spin–orbit coupling. It leaves out each atom's field on itself, taking an atom to be all the points that lie nearest to it. With touching spheres as the atoms, it would be +0.026 meV per magnetic atom, in place of +0.025.", "In its projected form, r²SCAN sees the spin density only along the direction that is being tested, so a tilt of the spins away from that direction has no exchange field.", "The finest k-mesh has 6,750 points. The directions' energies are summed on it by tetrahedra, which have no smearing but converge more slowly with the k-mesh. The density, the spin and orbital moments and the elements' shares have a Gaussian smearing of 0.1 eV. The PAW data and the cutoff, of 561 eV, are the defaults of the DFT code."]}, "run_times": {"this_property": ["r²SCAN single point (16 atoms, 250 k-points, spin-polarised): 51 s on 8 vCPUs (Intel Xeon).", "NumPy and SciPy, dipolar sum over the spin density: 10 s on 8 vCPUs (Intel Xeon).", "r²SCAN single point with force-theorem magnetic anisotropy, continued from the converged state, 2 runs (16 atoms, 250 k-points, spin-polarised): 10 min (2,000-point k-mesh for the non-self-consistent bands) and 19 min (6,750-point k-mesh for the non-self-consistent bands) on 8 vCPUs (Intel Xeon).", "Together these used 4.0 vCPU-hours."]}}